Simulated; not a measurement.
{"property": "core-level binding energies and their shifts (XPS)", "surface": "α-cristobalite SiO₂(101) with 4.9 single silanols per nm²", "species": "ZrCp(NMe2)3 ((cyclopentadienyl)tris(dimethylamido)zirconium), adsorbed whole. No atom of it is within bonding distance of the surface. It accepts 1 hydrogen bond.", "structure_from": "r²SCAN+rVV10 in our DFT code relaxed it, after a search with a learned potential. It's the lowest structure found in which the adsorbate stays whole, but the search also met a lower product of a reaction. In that functional it lies at -1.12 eV from the clean slab and the free adsorbate.", "series": ["Core levels after adsorption of compounds of Zr on α-cristobalite SiO₂(101) with 4.9 single silanols per nm², changing the ligands", "Core levels after adsorption of the compounds MCp(NMe2)3 on α-cristobalite SiO₂(101) with 4.9 single silanols per nm², changing the central atom M", "Core levels after adsorption of ZrCp(NMe2)3 on hydroxylated crystalline oxides, changing the oxide", "Core levels after adsorption of ZrCp(NMe2)3 on hydroxylated SiO₂, changing its form and face", "Core levels after adsorption of ZrCp(NMe2)3 on the metals, nitrides and oxides that meet in selective deposition, changing the surface", "Core levels after adsorption of ZrCp(NMe2)3 on α-cristobalite SiO₂(101), changing how the surface is ended"], "slab": "The slab was cut from the bulk crystal, with two sheets of tetrahedra. Its lowest layers are held at the bulk's places, and their cut bonds are capped with H. Its top was annealed with the learned potential PET-MAD-S 1.6, and r²SCAN+rVV10 then chose among several forms. Here its cell has 64 O, 32 Si, 39 H, Zr, 11 C and 3 N in all, on 1.63 nm², which makes 0.61 of the added species per nm².", "definition": "A binding energy is the energy that takes one electron out of that atom's core shell, with the other electrons relaxed and the nuclei held, as in the main line of an X-ray photoelectron spectrum (XPS). It counts from the clean face's vacuum level, with the substrate's own lines held where they are on the clean face, as spectra are aligned in practice. A measured spectrum counts from the sample's Fermi level, and so lies several eV lower, so it's the distances between the lines here, the substrate's included, that compare with one. A shift is this line less the other, so that a positive one is a higher binding energy. Its initial-state part is the change in the depth of the shell's Kohn–Sham level without a hole, and its final-state part is the rest, which is negative where the hole is better screened. Satellites, multiplets and vibrations are left out.", "method": "Plane-wave PAW DFT in VASP 6.6.1, in r²SCAN, HSE06 and PBEsol, all on that one structure, with a cutoff of 450 eV, real-space projectors, Gaussian smearing of 0.05 eV, the Γ point, and the Coulomb kernel cut off across the vacuum. The PAW files are O, Si_GW, H, Zr_sv, C and N_GW. Each energy is the difference of two self-consistent total energies, with and without the hole (ΔSCF). The hole is spherical and has no spin, and the rest of the core is frozen. The runs have no spin. The electron leaves the slab. Our own classical correction turns the thin slab, with a hole in every cell, into a thick solid with one hole. It treats the hole as a charge in a layered dielectric (after Komsa and Pasquarello, Phys. Rev. Lett. 110, 095505, 2013), whose permittivity is the slab's own answer to a field in r²SCAN. With a hole the bands' fillings are held, with few or no empty bands, so VASP's warnings of too few bands and of their order are expected. The energy is minimised until a step gains under 3 meV, or for at most 16 steps (twice, if those still gain over 30), in PBEsol from the ground state's orbitals, and then in each other functional from the last one's. That aims at the state which grows out of the ground state, though where the hole pulls an empty level down, electrons can drift into it. Charges are Bader's, from critic2, and count the hole's own. They're only a rough guide to a shift, since a hole makes its atom's basin swell, and the border between two atoms of one element moves easily. So a species' gain of Bader electrons overstates what the hole draws from the slab, most of all where its atom is bonded to the surface. A bond here is a distance within about 0.4 Å of the sum of two covalent radii.", "scale": "The calculation gives only differences, so each functional is made to match one measured line of each element, which no shift depends on: Zr 3d5/2 at 178.8 eV from the Fermi level in zirconium (as given by the X-Ray Data Booklet), with HSE06 made to match r²SCAN on ZrCl4 gas instead; N 1s at 405.52 eV in NH3 gas (as given by Jana and Herbert, 2023); C 1s at 290.84 eV in CH4 gas (as given by Wang and Chong, 2025); O 1s at 539.9 eV in H2O gas (as given by Ozaki et al., 2016); Si 2p3/2 at 107.1 eV in SiH4 gas (our estimate from the 107.3 eV that Ozaki et al., 2016 give for Si 2p, which we take for the doublet's centre). ", "known_errors": "Our lab check was on OH, water and small molecules on oxides, half of them on TiO₂. r²SCAN missed 14 measured shifts between two lines of one element in one sample by 0.30 eV on average, or 11% of their mean size (HSE06 by 0.31 eV and PBEsol by 0.29 eV), and by 1.1 at most, and had the right sign in 14 of the 14 of 0.2 eV or more. It missed 4 distances between lines of unlike elements by 0.34 eV on average, or 0.16% (HSE06 by 0.26 eV and PBEsol by 0.53 eV), and by 0.5 at most. That met our own marks. It had no case like this one, with such a species on this sort of substrate, so these values' errors may be larger. A transition metal's own line in a compound is less sure: r²SCAN missed 6 measured shifts of Ti, Cr, Fe and Co between gases by 0.45 eV on average, or 18% (HSE06 by 0.30 eV). The scale of Zr is set in a metallic crystal, and carries over to other materials less well. On such scales r²SCAN's binding energies of gases were off from measurements by -0.1 to +0.1 eV for Sn, -1.2 to -0.3 eV for Ti, -1.1 to -0.3 eV for Cr, +0.3 to +0.4 eV for Fe and +0.2 to +0.9 eV for Co (at most 0.3%), and no other element was tested. A distance between such a line and another element's has that error too, and shifts between like compounds should be surer. On the molecules by which we chose the PAW files, r²SCAN's shifts differed on average from those of all-electron PySCF, whose whole core relaxes, by 0.05 eV for Zr (2%; 4 molecules; 0.05 eV in the final-state part alone), 0.04 eV for N (1%; 8 molecules; 0.02 eV in the final-state part alone), 0.05 eV for C (1%; 10 molecules; 0.03 eV in the final-state part alone), 0.03 eV for O (2%; 8 molecules; 0.05 eV in the final-state part alone) and 0.18 eV for Si (7%; 6 molecules; 0.11 eV in the final-state part alone). In tests on a few insulators and semiconductors, a line moved by 0.03 eV on average and 0.16 at most with the holes twice as far apart, at the same coverage (21 holes, in PBEsol); by 0.03 eV on average and 0.10 at most with a thicker slab (9 holes, in PBEsol); by 0.01 eV on average and 0.08 at most with a finer k-mesh (15 holes, in PBEsol); by 0.03 eV on average and 0.13 at most with a cutoff of 600 eV and exact projectors (9 holes, in r²SCAN). Between our thin slabs of one compound, the distance of the substrate's own lines from each other varies by up to about 0.4 eV (0.7 in SrTiO₃). No shift of a surface species from a free molecule was checked against measurements, and such a one also has the error of the face's vacuum level. The lines are for this coverage, and include the field of the species in the other cells. In three PBEsol tests outside metals, a quarter of the coverage moved a line by 0.14 to 0.37 eV, or 14 to 27% of the species' change to the vacuum level. A line also depends on its structure: bonds 0.02 Å shorter moved one molecule's Hf 4f by 0.22 eV.", "substrate": {"about": "Its own lines are of a hole on one atom near the clean slab's middle, which is only 4 Å under its outermost atoms, moved by their initial-state shifts to the mean of that element's atoms there.", "binding_energy_eV": {"Si 2p3/2": {"r²SCAN": 108.64, "HSE06": 108.69, "PBEsol": 108.4}, "O 1s": {"r²SCAN": 537.97, "HSE06": 537.95, "PBEsol": 537.94}}, "electronic_permittivity_in_the_slab's_middle_in_r²SCAN": 2.2, "change_of_the_vacuum_level_from_the_clean_face's_in_r²SCAN_eV": -0.96}, "lines": [{"line": "Zr 3d5/2", "atom": "Zr1", "which_is": "Zr in ZrCp(NMe2)3 (which has no bond to the surface), bonded to 3 N and 5 C", "atoms_like_it_with_itself": 1, "bond_lengths_ang": {"N": [2.04, 2.04, 2.15], "C": [2.53, 2.55, 2.56, 2.57, 2.59]}, "height_over_the_clean_face's_outermost_heavy_atom_ang": 3.2, "binding_energy_eV": {"r²SCAN": 186.2, "HSE06": 186.12, "PBEsol": 185.9}, "shifts": [{"from": "free ZrCp(NMe2)3's Zr bonded to 3 N and 5 C", "eV": {"r²SCAN": 0.74, "HSE06": 0.72, "PBEsol": 0.71}, "initial-state_part_in_r²SCAN_eV": 1.27, "final-state_part_in_r²SCAN_eV": -0.53}], "in_r²SCAN": {"bader_charge_without_and_with_the_hole_e": [2.28, 2.16], "species'_gain_of_bader_electrons_with_the_hole": 0.06, "correction_for_the_hole's_images_already_included_eV": 2.39}}, {"line": "N 1s", "atom": "N2", "which_is": "N in ZrCp(NMe2)3 (which has no bond to the surface), bonded to 2 C and Zr", "atoms_like_it_with_itself": 3, "bond_lengths_ang": {"C": [1.44, 1.45], "Zr": [2.04]}, "height_over_the_clean_face's_outermost_heavy_atom_ang": 3.7, "binding_energy_eV": {"r²SCAN": 403.39, "HSE06": 403.38, "PBEsol": 403.57}, "shifts": [{"from": "free ZrCp(NMe2)3's N bonded to 2 C and Zr (the mean of 3 such atoms, at 402.79 eV in r²SCAN, which lie from 402.59 to 402.92)", "eV": {"r²SCAN": 0.6, "HSE06": 0.57, "PBEsol": 0.58}, "initial-state_part_in_r²SCAN_eV": 1.15, "final-state_part_in_r²SCAN_eV": -0.55}], "in_r²SCAN": {"bader_charge_without_and_with_the_hole_e": [-1.29, -1.22], "species'_gain_of_bader_electrons_with_the_hole": 0.05, "range_of_the_like_atoms'_initial-state_shifts_from_this_one_eV": [-0.04, 0.26], "correction_for_the_hole's_images_already_included_eV": 2.4}}, {"line": "C 1s", "atom": "C3", "which_is": "C in ZrCp(NMe2)3 (which has no bond to the surface), bonded to H, 2 C and Zr", "atoms_like_it_with_itself": 5, "bond_lengths_ang": {"H": [1.08], "C": [1.41, 1.41], "Zr": [2.55]}, "height_over_the_clean_face's_outermost_heavy_atom_ang": 2.1, "binding_energy_eV": {"r²SCAN": 290.32, "HSE06": 290.42, "PBEsol": 290.34}, "shifts": [{"from": "free ZrCp(NMe2)3's C bonded to H, 2 C and Zr", "eV": {"r²SCAN": 0.49, "HSE06": 0.47, "PBEsol": 0.45}, "initial-state_part_in_r²SCAN_eV": 1.06, "final-state_part_in_r²SCAN_eV": -0.57}], "in_r²SCAN": {"bader_charge_without_and_with_the_hole_e": [-0.17, -1.29], "species'_gain_of_bader_electrons_with_the_hole": 0.05, "range_of_the_like_atoms'_initial-state_shifts_from_this_one_eV": [0.0, 0.09], "correction_for_the_hole's_images_already_included_eV": 2.33}}, {"line": "C 1s", "atom": "C4", "which_is": "C in ZrCp(NMe2)3 (which has no bond to the surface), bonded to 3 H and N", "atoms_like_it_with_itself": 6, "bond_lengths_ang": {"H": [1.1, 1.1, 1.1], "N": [1.45]}, "height_over_the_clean_face's_outermost_heavy_atom_ang": 2.6, "binding_energy_eV": {"r²SCAN": 291.1, "HSE06": 291.09, "PBEsol": 291.05}, "shifts": [{"from": "free ZrCp(NMe2)3's C bonded to 3 H and N", "eV": {"r²SCAN": 0.29, "HSE06": 0.29, "PBEsol": 0.25}, "initial-state_part_in_r²SCAN_eV": 0.97, "final-state_part_in_r²SCAN_eV": -0.68}], "in_r²SCAN": {"bader_charge_without_and_with_the_hole_e": [0.32, -0.76], "species'_gain_of_bader_electrons_with_the_hole": 0.04, "range_of_the_like_atoms'_initial-state_shifts_from_this_one_eV": [-0.27, 0.33], "correction_for_the_hole's_images_already_included_eV": 2.35}}], "agreement_of_the_functionals": {"shifts_whose_sign_they_agree_on": 4, "shifts_whose_sign_they_disagree_on": 0, "their_mean_span": "0.03 eV, or 6% of the shifts' mean size"}, "structure": {"about": "In Å, with z along the outward normal. The atoms with lines are numbered, and the rest of the species and the slab's nearest atoms follow.", "cell_ang": [[12.857, 0.0, 0.0], [-2.052, 12.692, 0.0], [0.0, 0.0, 25.0]], "atoms": ["Zr1 0.00 0.00 0.00", "N2 -1.91 -0.50 0.51", "C3 -0.85 2.14 -1.09", "C4 -2.82 -0.76 -0.59", "C 1.40 2.07 -0.67", "C 0.16 2.56 -0.19", "C -0.24 1.38 -2.11", "C 1.16 1.34 -1.85", "H 2.37 2.22 -0.21", "H 0.01 3.15 0.70", "H -1.91 2.36 -1.01", "H -0.75 0.94 -2.95", "H 1.90 0.84 -2.46", "C 0.85 -1.07 2.50", "N 0.92 0.21 1.81", "C 1.67 1.17 2.58", "H 1.85 -1.52 2.63", "H 0.39 -0.98 3.49", "H 0.25 -1.80 1.93", "H 2.71 0.83 2.74", "H 1.22 1.32 3.57", "H 1.70 2.13 2.08", "C 2.04 -2.05 -1.40", "N 0.68 -1.84 -0.89", "C 0.15 -3.11 -0.39", "H 2.71 -2.43 -0.61", "H 2.04 -2.80 -2.21", "H 2.47 -1.13 -1.79", "H 0.12 -3.86 -1.19", "H 0.78 -3.52 0.42", "H -0.86 -2.98 -0.01", "C -2.60 -0.46 1.78", "H -3.08 -1.42 2.01", "H -3.39 0.30 1.79", "H -1.90 -0.23 2.59", "H -3.29 -1.75 -0.49", "H -3.62 -0.01 -0.64", "H -2.29 -0.75 -1.54", "H -0.14 -1.89 -2.26", "H 1.23 3.46 -2.75", "H -2.90 -2.43 -3.19", "H -4.13 -0.02 -3.14", "O 0.95 -0.46 -4.49", "O -0.69 -2.08 -3.11", "H 0.71 -5.56 -3.13", "O -1.64 -0.58 -4.98", "O 2.09 1.89 -5.03", "O -4.35 0.92 -3.17", "O 2.12 -3.75 -4.94", "Si -0.34 -1.45 -4.54", "O 3.09 -5.35 -3.15", "O -0.20 -5.74 -3.42", "O -3.82 -2.36 -3.52", "Si 1.98 0.33 -5.45", "O -0.28 2.79 -5.33", "O -2.77 2.65 -4.50", "O 1.36 4.01 -3.53", "Si 3.43 -4.63 -4.57", "O 3.45 -0.28 -5.21", "O 5.13 0.79 -3.47", "Si 1.22 3.26 -4.97", "O 4.70 -3.63 -4.47"]}, "run_times": ["the ground state of a slab in VASP, in PBEsol and then r²SCAN and then HSE06, with its answer to a field (150 atoms): 1,501 s on 16 vCPUs (Intel Xeon).", "a core hole of a slab in VASP, in PBEsol and then r²SCAN and then HSE06, 4 runs (150 atoms): 813 to 903 s each on 16 vCPUs (Intel Xeon)."]}